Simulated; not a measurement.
{"formula": "Sr2GaVO6", "space_group": "Fm-3m", "property": "dielectric response", "method": {"name": "r²SCAN perturbation theory, at 0 K", "program": "dft", "known_error": "In our tests against measurements, in r²SCAN, electronic permittivities over 5, in transition metals' compounds, were typically 16% too high (12 crystals), and static ones over 40 were from 6 to 130% too high, the largest worst (8, mostly measured at room temperature)."}, "notes": ["The indices and the reflectance, at normal incidence, hold well below the gap and above the vibrations, and the polarisability is by Clausius and Mossotti's relation.", "Tensors have x along a and y in the plane of a and b, and a Born tensor is that of the atom at its site's listed position, with a row for each direction of the field.", "The listed frequencies are harmonic, at Γ and transverse, with each degenerate set given once. Stability away from Γ wasn't calculated.", "The remaining notes are on the crystal's structure and ground state.", "The gap in r²SCAN is typically 20 to 30% too narrow, by our tests."], "caution": "Some of these results are doubtful; see the notes after them.", "values": {"static_permittivity": 58.1, "electronic_permittivity": 5.67, "ionic_permittivity": 52.5, "refractive_index": 2.38, "principal_refractive_indices": [2.38, 2.38, 2.38], "birefringence": 0.0, "reflectance_below_the_gap": 0.167, "electronic_polarisability_Å3_per_formula_unit": 16.5, "static_permittivity_tensor": [[58.1, 0, 0], [0, 58.1, 0], [0, 0, 58.1]], "electronic_permittivity_tensor": [[5.67, 0, 0], [0, 5.67, 0], [0, 0, 5.67]], "born_charges_e": [{"site": "Sr", "mean": 2.56}, {"site": "Ga", "mean": 4.9}, {"site": "V", "mean": 7.28}, {"site": "O", "mean": -2.88, "tensor": [[-4.71, 0, 0], [0, -1.97, 0], [0, 0, -1.97]]}], "infrared_active_frequencies_cm-1": [157, 194, 373, 585], "permittivity_that_each_adds": [19.1, 30.4, 1.73, 1.24], "other_optical_frequencies_cm-1": [58, 148, 273, 425, 462, 818], "highest_polar_longitudinal_frequency_cm-1": 745}, "structure": {"cell": {"a": 7.692}, "sites": [["Sr", "8c", 0.25, 0.25, 0.25], ["Ga", "4a", 0, 0, 0], ["V", "4b", 0.5, 0.5, 0.5], ["O", "24e", 0.2562, 0, 0]], "relaxed_in": "r²SCAN", "starting_structure": "a calculated one from the Open Quantum Materials Database"}, "ground_state": {"method": "r²SCAN", "program": "dft", "energy_above_hull_meV_per_atom": 94, "magnetic_order": "none"}, "notes_on_the_results": {"notes": ["The k-mesh may be coarse for the vibrations. It wasn't refined further, since a small error in their forces would change the static permittivity by under 4%.", "Of the 52.5 that the ions add to the mean permittivity, 30.4 comes from the vibration at 194 cm⁻¹ (kinetic energy 52% Ga, 33% O and 11% V) and 19.1 from that at 157 cm⁻¹ (51% Sr and 41% O). The polar vibrations' mean frequency, weighted by what each adds and taken over inverse squares, is 181 cm⁻¹.", "The lowest optical vibration's kinetic energy is 100% O, and the highest one's 100% O.", "The structure's symmetry forbids piezoelectricity."]}, "run_times": {"this_property": ["r²SCAN DFPT Γ-point phonons, permittivity and Born charges with their ground state (10 atoms, 5×5×5 k-mesh, further k-points of its own for the field's response): 24 s on 4 vCPUs (AMD EPYC)."]}}